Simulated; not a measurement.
{"formula": "YAuSi3", "space_group": "P2/m", "property": "plasma frequency and Fermi velocity", "method": {"name": "r²SCAN", "program": "The DFT code and BoltzTraP2 26.3.1", "known_error": "In our tests on 28 metals, its plasma frequencies missed the measured ones by 13% in the median and were mostly too high, most of all in the magnets Fe and FeSn, at 1.7 and 2.6 times the measured."}, "notes": ["BoltzTraP2 interpolated the bands from 6450 irreducible k-points. The sums over the Fermi surface are at 300 K, without spin–orbit coupling. The plasma frequency is Drude's, unscreened. All electrons are taken to have one mean free path λ, which isn't calculated. Correlations that make electrons heavier are left out."], "structure": {"cell": {"a": 4.328, "b": 3.948, "c": 11.053, "beta": 98.7}, "sites": [["Y", "2m", 0.1964, 0, 0.347], ["Au", "2n", 0.3147, 0.5, 0.7708], ["Si", "2m", 0.432, 0, 0.0986], ["Si", "2n", 0.1019, 0.5, 0.1062], ["Si", "2n", 0.2716, 0.5, 0.5494]], "relaxed_in": "r²SCAN", "starting_structure": "a calculated one from the Alexandria database"}, "values": {"plasma_frequency_eV": 3.66, "rms_fermi_velocity_1e5_m_per_s": 6.31, "resistivity_times_mean_free_path_1e-16_ohm_m2": 24.9, "lowest_plasma_frequency_eV": 2.18, "highest_plasma_frequency_eV": 4.35, "resistivity_times_mean_free_path_along_best_axis_1e-16_ohm_m2": 17.0, "resistivity_times_mean_free_path_along_worst_axis_1e-16_ohm_m2": 60.2}, "ground_state": {"method": "r²SCAN", "program": "dft", "energy_above_hull_meV_per_atom": 97, "magnetic_order": "none"}, "notes_on_the_results": {"notes": ["The plasma frequency is 4.35 eV along b, 4.07 at 2° from the normal to the bc plane and 2.18 at 2° from c, with a root mean square of 3.66. On their own k-mesh, these sums have 0.24 states per eV and atom at the Fermi level.", "The resistivity times λ is 17.0 × 10⁻¹⁶ Ω m² along b, 22.2 normal to the bc plane and 60.2 along c, with a harmonic mean of 24.9."]}, "run_times": {"this_property": ["r²SCAN single point with band energies, 13 runs (10 atoms, 240 k-points): from 6 s (bands at 117 k-points) to 30 s (bands at 1,613 k-points) on 16 vCPUs (AMD EPYC), summing to 3.7 min.", "BoltzTraP2, band interpolation and Boltzmann transport, 4 runs (10 atoms, 4 bands): from 4 s (117 irreducible k-points) to 26 s (2,288 irreducible k-points) on 4 vCPUs (AMD EPYC), summing to 40 s.", "BoltzTraP2, band interpolation and Boltzmann transport (10 atoms, 4 bands, 6,450 irreducible k-points): 2.5 min on 32 vCPUs (AMD EPYC).", "Together these used 2.4 vCPU-hours."]}}